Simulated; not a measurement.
{"film": "Ni2Al3", "face": "Ni₂Al₃(10-11)", "precursor": "Ni(tmeda)Cl2", "co_reactants": ["Al(C2H5)3"], "abbreviations": {"tmeda": "tetramethylethylenediamine, C6H16N2"}, "about": "A calculated cycle of thermal atomic layer deposition (ALD), in growth on one face of the film itself, so it says nothing of nucleation on another material. Its values are calculated, and use a measurement only where they say so. The precursor and the process may never have been tried, and volatility wasn't calculated. * marks an adsorbed species, (g) a gas and (s) a solid. Formulas show which atoms are joined, and no multiple bonds.", "caveat": "In rev-vdW-DF2's tests of this slab with Cl, CO and an adatom, a finer k-mesh than the energies' moved an energy of adsorption by up to 0.01 eV (0.9%), a wider cell (where the site was the same) by 0.01 eV (0.9%), and more held layers by 0.04 eV (2.9%), where the percentages are of those energies' mean size.", "series": ["Thermal ALD on Ni₂Al₃(10-11) with Al(C2H5)3, in which the metal's precursor changes", "Thermal ALD on Ni₂Al₃(10-11) from Ni(tmeda)Cl2, in which the co-reactant changes", "Thermal ALD from Ni(tmeda)Cl2 and Al(C2H5)3, in which the film or its face changes"], "conditions": "Ni(tmeda)Cl2 at 10 Pa for 2 s, then Al(C2H5)3 at 100 Pa for 10 s, each followed by 5 s in vacuum. Single Al(C2H5)3 units are in equilibrium with larger molecules, which are taken to land as such units with no barrier.", "method": {"slab": "The slab was cut from the crystal at rev-vdW-DF2's lattice (a = 4.023, c = 4.895 Å), and is 8.5 Å thick, with its lowest 56% of atoms held and Al outermost. In rev-vdW-DF2 it had the lowest surface energy of 27 endings of 9 low-index faces that aren't polar, each in its smallest cell, at chemical potentials midway between those of the film's equilibria with its two neighbouring solids.", "dft": "Plane-wave PAW DFT in our DFT code. Each adsorbed fragment and each step was calculated alone on a slab about 11 to 14 Å wide. Learned potentials proposed poses and paths, and rev-vdW-DF2 gave the structures and the adsorbates' harmonic vibrations. r²SCAN+rVV10, optB88-vdW and RPBE are single points on those. optB88-vdW is close kin to rev-vdW-DF2, so their agreement shows little. RPBE has no dispersion, and can leave a molecule unbound on those structures, which acts as a false barrier to its landing, so its kinetics means little for bulky precursors.", "network": "The steps were listed by rule: the loss of each ligand, the scissions of small fragments, chosen transfers of H and of ligands, and the ways to volatile products. A step outside that list may be faster. A metal complex or silane that any of our cycles doses is taken only in the pose in which it lands, even where a step makes it on the face. Some have a form that is lower by 0.2 to about 2 eV, so such a step can be far too slow. A larger ligand breaks down only by the one or two routes that a rough search with the learned potential PET-MAD found easiest, and takes H in one order. That choice matters: for one Ru precursor, adding other cycles' carbon fragments cut the growth 7 to 600 times, and the precursor's own deposition thousands of times. The co-reactant by itself runs on all this cycle's steps, which depend on the precursor's ligands, so its own deposit, and whether growth counts as self-limited, can differ greatly between cycles on one face.", "rates": "Harmonic transition-state theory, on the adsorbates' own modes less a saddle's lowest, with those under 50 cm⁻¹ raised to that, and ideal gases with their full entropy. There's no tunnelling, and equivalent paths count once. Diffusion and a molecule's landing in its adsorbed state are assumed to have no barrier. An atom joins or leaves a solid, with no barrier, as a bare adatom. On a flat face a lone one usually lies well above the solid, so the last ligand may leave more easily at a real step or island. A metal atom can also do so with one of the face's O, as at a kink, and in a further run with one halogen. Either can give etching, which may or may not be real. Where DFT's layers of a compound film's own elements, or of Al or Zn, gather into islands, atoms also pass straight between those and the solids, which can speed etching as well as growth, though a step's values are a lone adatom's. Other atoms first have to leave theirs.", "simulation": "Our own mean-field rate equations, with 15 sites a nm² and nothing fitted to measurements, ran from the clean face for up to 100 cycles. Residues can go on building up for thousands, so even a growth that isn't marked as still changing may later fall, or stop. By-products never return, one with a metal, Si or B but no C or H leaves no faster than its vapour pressure in that functional allows (where it isn't also a reactant, and the calculated solids and 100 Pa of O2 can make it up; RPBE's is often many powers of ten above the others', and can give false etching), and the face keeps its structure. In a cycle, residues stay on top and block the face, and a solid that their chemical potentials favour is only noted. The precursor was also run by itself, on the steps that all its cycles on this face share, and once more with its metal's carbides, nitrides, oxides and phosphides free to grow and one atomic layer of the film within reach. Any carbon of its own can also become graphite, with no barrier, in a third such run, and in no other. In those three its own O, and its N except on a nitride, are crowded as its other fragments are. No other solid has a surface of its own, so the model can miss the growth of an oxide that ends a real window. The cycles ended sooner only where they repeated exactly, or were very slow to integrate. Any others are marked as still changing if their deposit varied by over 5% plus 0.005 atoms a nm² in the last 30, unless they swing. A swing's mean can depend on the time steps. The metal and each calculated compound of the film's two elements can grow, with no barrier to nucleation or to mixing, though a bare metal atom reaches a compound only through its pure solid, and one atomic layer of the earlier film can react in each cycle, or in the whole of a reactant's run by itself. Many windows rest on that depth. Bare foreign adatoms that are under 1e-20 a site name no solid, unless the face also holds islands of them, or bare carbon chains.", "crowding": "A fragment's binding weakens as in DFT's layers of it, or of one with the same two or more atoms other than H, and steeply beyond the densest, which a small cell can make too sharp for a large ligand. Any other, and NH3, is raised by the layer's spreading pressure times its van der Waals footprint, and if it's volatile by at most its binding. Any attraction in DFT's layers is left out, unless single atoms gather into islands. A gas with a calculated vapour pressure counts as volatile above 1e-4 Pa, a sharp switch that can itself start or stop the growth. Only this cycle's own layers lend their curves, so another cycle on this face may crowd the same fragment differently. A molecule that may lie on top of the layer takes almost no room, so one that evaporates slowly can pile up past a layer. A metal complex's saddle is raised as its reactants are, and any other by the mean of its two sides. There are no hydrogen bonds between unlike species, so NH3 and H2O are hindered too much. In 5678 of our rev-vdW-DF2 calculations of a fragment or a saddle in a layer of another, made after this rule was chosen, the mean rise was 0.52 eV, and 0.80 eV by this rule, whose mean error was 0.50 eV (77% of the rises' mean size). 40% of those layers were of O, CO, Cl or F, and 75% on pure metals. A full layer can jam, since a step's products need their whole size in it, which can give a false lack of growth. Growth can be very sensitive to those sizes: making one residue 7% smaller cut one cycle's a hundredfold, and giving fragments that differ only in H their own sizes, in place of one, moved some onsets by over 200 K, in several functionals alike. The model also assumes that H crowds only H, that bare metal atoms crowd only each other, that a co-reactant's own O, N, halogen, Si, B, Al or Zn species crowd only each other (but for O beside a halide or oxide precursor), and that all the rest crowd each other. In DFT's layers those groups do crowd each other. The assumption stands in for a real layer's defects and for reactions on top of it, so the groups' amounts can add up to more than a real face holds. One further run has a single group. Where a layer was calculated in two cells, and its lone fragment binds more strongly in the wider one than in the narrower, that gain is left out, as is any smaller repulsion."}, "checks_against_measurements": ["This model missed our pass mark against published processes (70% of each outcome right, and temperatures within 50 K, better than guessing their median and 75% in order). So did an earlier version, whose cases guided its changes. It ran at its own doses, on flat faces, and is fitted to no case, but wasn't built blind to any. Growth counted, self-limited or not, at any temperature that the paper tried, unless one foreign solid stayed favoured. The figures are rev-vdW-DF2's. Its new cases are too few for a pass. Of 6 processes that grew the metal, it grew it in 3, but all of those are just old cases with one more dose. In 6 that grew an oxide or a nitride, it grew no metal, but nothing else either. For 7 precursors, its temperatures of decomposition were a mean 219 K from the published ones (42% of the absolute temperature; +162 K with its sign), or 120 K (23%; +40 K) if their carbon can become graphite, against 85 K for guessing their median. Many of the published ones are only upper bounds, and one is disputed. On the old cases, which are no test of the changes, it grew the metal in 19 of the 24 that did (RPBE in 4, and rev-vdW-DF2 in 2 if every adsorbate crowds every other), and wrongly in 3 of the 11 that didn't. It was off by 78 K (16%; +58 K) in 18 lowest reported temperatures of growth, against 47 K for guessing, and by 267 K (50%; +255 K) in 8 of decomposition, or 126 K (24%; +37 K) with graphite, against 86 K. Temperatures outside 50 to 650 °C count as those ends, and without graphite 9 of the 15 precursors didn't decompose below 650 °C. Most of the processes that grew the metal burn the ligands of Ru, Rh or Ir, and none confirms the model's growth from a chloride, or of a silicide or an aluminide.", "The model also missed our pass mark on published processes for Co, Cu, Ni, Pt, W and four nitrides, with no silicide or aluminide among them. They were listed beforehand, but the model was then changed after runs on closely related cycles, and a few weren't calculated. In rev-vdW-DF2 it grew the metal in 13 of 15 that did (7 if every adsorbate crowds every other, and 4 in RPBE), though two of those were only a Cu precursor's own decomposition. The count stayed at 13 until more of nitrogen's steps were added, which made it 14, but that came after these results had been seen, so the gain is no test. It grew the metal in just 2 of 12 more that had been set aside as poorer tests. It grew a conducting nitride in 2 of 10 that did, and only from 450 °C. Of 28 that gave an oxide, another nitride or nothing, it wrongly grew the conductor in 11 (4 with that crowding), and nothing in 14. With O₂ or O₃ as the only co-reactant, all 12 processes of Co, Cu, Ni and W really gave oxides, but it gave the metal in 7. It was off by a mean 122 K (23% of the absolute temperature; +89 K with its sign) in 11 lowest reported temperatures of growth, most of all on the nitrides, against 79 K for guessing their median. In 11 temperatures of decomposition, many only bounds and none on Cu or Ni, it was off by 264 K (51%; +264 K), or 135 K (26%; +84 K) with graphite, against 66 K. Those figures count as 650 °C the 2 that didn't grow below that, and the 7 that didn't decompose (1 with graphite).", "Against the tabulated enthalpies of 26 whole reactions of 12 precursors (halides, carbonyls and RuO₄), for each molecule of precursor, the mean absolute error was 1.57 eV (47% of the mean size) in rev-vdW-DF2, 1.59 (47%) in r²SCAN+rVV10, 1.94 (57%) in optB88-vdW and 1.76 (52%) in RPBE. Every one was too far uphill in every method, so the methods' spread doesn't show this error. VASP repeated three of them in all but RPBE, and was a further 0.05 to 0.36 eV uphill (2% to 13% of the error). In rev-vdW-DF2, 93 differences between them of over 0.3 eV (5.1 on average) were 15% off, and 95% had the right sign. So rev-vdW-DF2 missed our pass mark (0.5 eV and 15%). For 3 that burn two precursors' ligands, the mean absolute error was 5.53 eV (8.9% of the mean size) in rev-vdW-DF2, 4.46 (7.1%) in r²SCAN+rVV10, 5.67 (9.1%) in optB88-vdW and 4.88 (7.8%) in RPBE. So rev-vdW-DF2 missed our pass mark (the same).", "Against 15 barriers of small molecules on Ru, Rh, Ir and NiAl, derived from measurements (three are those of functionals that match molecular beams, one of them RPBE), the mean absolute error was 0.41 eV (46% of the mean size) in rev-vdW-DF2, 0.50 (55%) in r²SCAN+rVV10, 0.35 (39%) in optB88-vdW and 0.16 (18%) in RPBE. On average rev-vdW-DF2 put the 7 from the gas 0.56 eV (77%) too low, the 5 splittings on the surface 0.29 eV (31%) too low and the 3 recombinations 0.28 eV (22%) too high. In rev-vdW-DF2, 29 differences between them of over 0.2 eV (0.87 on average) were 58% off, and 86% had the right sign. So rev-vdW-DF2 missed our pass mark (0.2 eV and 25%, with differences under 50% off and 85% right in sign). RPBE met it. Trends between faces are barely tested. No measured case had a halogen, a precursor or a large ligand, or was on Mo or a silicide.", "Against 9 binding energies of H, O and small molecules on Ru, Rh and Ir, derived from measurements, the mean absolute error was 0.33 eV (29% of the mean size) in rev-vdW-DF2, 0.49 (43%) in r²SCAN+rVV10, 0.33 (29%) in optB88-vdW and 0.29 (25%) in RPBE. In rev-vdW-DF2, all of them were too strong. RPBE's error is mostly that of NH₃ and two alkanes, which it binds too weakly or not at all. In rev-vdW-DF2, 7 differences between them of over 0.2 eV (0.61 on average) were 25% off, and 100% had the right sign. So rev-vdW-DF2 missed our pass mark (0.2 eV and 25%, with differences under 50% off and 85% right in sign). Trends between faces are barely tested. No measured case had a halogen, a precursor or a large ligand, or was on Mo or a compound."], "this_network": {"fragments": 87, "steps": {"with a saddle": 124, "with no saddle on their lowest proposed path": 2, "with an estimated top": 5, "dropped, since a fragment of theirs falls apart by itself": 2}, "layers": 17}, "how_steps_are_given": "Each functional's list is the reaction energy and the barrier (electronic, in eV), and log10 of the rate constant per second at 200, 300 and 400 °C. All are for the bare face, and count from reactants that lie apart, so crowding changes them. A rate is the constant times each reactant's coverage, and a landing's is for one site at its dose's pressure. The bonds and the prefactor are rev-vdW-DF2's, and the prefactor goes with the electronic barrier at 300 °C. The lists of fastest steps rank only scissions, chosen transfers and desorption, and not additions or most other reverse steps, which may be faster.", "cycle": {"simulation": "rev-vdW-DF2's at 175 °C", "outcome": "self-limited growth, with solid C favoured; a dose converts or removes nearly all of the main solid within reach, so the amounts may depend on that assumed depth", "its last cycle's balance for each Ni atom, to two figures, without traces but with side reactions, which an endless supply of gas can make huge": "Ni(tmeda)Cl2(g) + 3.2 Al(C2H5)3(g) → 0.36 Ni2Al3(s) + 0.067 Ni3Al4(s) + 0.074 NiAl(s) + 1.7 Al(C2H5)2Cl(g) + 0.095 AlCl3(g) + tmeda(g) + 5.9 C2H4(g) + 0.35 C2H6(g) + 2.8 H2(g)", "route": "One closed route along that cycle's net flows, for one unit of Ni2Al3. Others run beside it, so its net reaction needn't be the balance.", "net": {"reaction": "2 Ni(tmeda)Cl2(g) + 7 Al(C2H5)3(g) → Ni2Al3(s) + 4 Al(C2H5)2Cl(g) + 2 tmeda(g) + 13 C2H4(g) + 13/2 H2(g)", "electronic energy, and free energy at 200, 300 and 400 °C with each gas at 1 bar, in eV": {"rev-vdW-DF2": [4.85, -7.66, -9.84, -12.01], "r²SCAN+rVV10": [7.57, -4.94, -7.12, -9.29], "optB88-vdW": [5.15, -7.35, -9.54, -11.71], "RPBE": [3.03, -9.48, -11.66, -13.84]}, "agreement": "The functionals agree on the sign at 300 °C, where they differ by up to 4.54 eV, or 48% of its mean size.", "by_other_methods": {"about": "Enthalpy at 298 K, partly from measurement. The gases and the solid's free atoms are in each method, in Gaussians, with rev-vdW-DF2's vibrations. The atoms condense by their elements' measured enthalpies of sublimation (CRC Handbook, 2000), and a compound forms from its elements in rev-vdW-DF2. It has no spin–orbit coupling, whose lowering of a heavy atom would put deposition further downhill. No rate or simulation uses it. Against the tabulated enthalpies of 12 reductions of gaseous halides and oxides by H₂, the mean absolute error was 0.46 eV (20% of the mean size) in ωB97M-V, 0.55 (23%) in ωB97M(2) and 0.35 (15%) in CCSD(T). So ωB97M-V missed our pass mark (0.5 eV and 15%). On the 26 reactions by which the slabs' methods were checked, the mean absolute error was 0.72 eV (21% of the mean size) in ωB97M-V, 0.85 (25%) in ωB97M(2) and 0.32 (9.4%) in CCSD(T). On the 3 that burn ligands, the mean absolute error was 1.68 eV (2.7% of the mean size) in ωB97M-V, 1.68 (2.7%) in ωB97M(2) and 0.32 (2.1%) in CCSD(T) (on the 1 that gave a value). No scored case had Rh or Ir. The double hybrid ωB97M(2) can break down on Ni and Co complexes: it gives 4.0 eV for Ni(CO)4 → Ni + 4 CO, over twice CCSD(T)'s 1.9. No scored case had Co.", "enthalpy_at_25_°C_eV": {"CCSD(T)": 4.81, "ωB97M-V": 5.22, "ωB97M(2)": 5.72}}}, "doses": [{"dose": "Ni(tmeda)Cl2", "sum": "2 Ni(tmeda)Cl2(g) → 2 NiCl2* + 2 tmeda(g)", "steps": [{"step": "Ni(tmeda)Cl2(g) → Ni(tmeda)Cl2*", "times": "2", "rev-vdW-DF2": [-4.91, 0.0, 3.7, 3.7, 3.6], "r²SCAN+rVV10": [-4.47, 0.0, 3.7, 3.7, 3.6], "optB88-vdW": [-5.03, 0.0, 3.7, 3.7, 3.6], "RPBE": [-3.09, 0.0, 3.7, 3.7, 3.6]}, {"step": "Ni(tmeda)Cl2* → NiCl2* + tmeda*", "times": "2", "note": "Its lowest proposed path only rose, with no saddle, so the barrier is a lower bound for that path.", "rev-vdW-DF2": [-0.17, 0.37, 9.1, 9.8, 10.2], "r²SCAN+rVV10": [-0.17, 0.41, 8.7, 9.4, 10.0], "optB88-vdW": [-0.13, 0.36, 9.2, 9.8, 10.3], "RPBE": [-0.37, 0.24, 10.5, 10.9, 11.2], "log10_prefactor": 13.0}, {"step": "tmeda* → tmeda(g)", "times": "2", "rev-vdW-DF2": [1.65, 1.65, 2.7, 5.6, 7.5], "r²SCAN+rVV10": [1.76, 1.76, 1.6, 4.6, 6.7], "optB88-vdW": [1.72, 1.72, 2.0, 5.0, 7.1], "RPBE": [0.18, 0.18, 13.0, 13.1, 13.1], "log10_prefactor": 20.1}]}, {"dose": "Al(C2H5)3", "sum": "7 Al(C2H5)3(g) + 2 NiCl2* → Ni2Al3(s) + 4 Al(C2H5)2Cl(g) + 13 C2H4(g) + 13/2 H2(g)", "steps": [{"step": "Al(C2H5)3(g) → Al(C2H5)2* + C2H5*", "times": "7", "note": "No minimum was found for Al(C2H5)3*, whose pieces stand for it.", "rev-vdW-DF2": [-2.13, 0.0, 4.9, 4.8, 4.8], "r²SCAN+rVV10": [-2.35, 0.0, 4.9, 4.8, 4.8], "optB88-vdW": [-2.16, 0.0, 4.9, 4.8, 4.8], "RPBE": [-1.03, 0.0, 4.9, 4.8, 4.8]}, {"step": "Al(C2H5)2* → Al(C2H5)* + C2H5*", "times": "3", "rev-vdW-DF2": [-0.64, 0.02, 12.1, 12.2, 12.2], "r²SCAN+rVV10": [-0.6, 0.07, 11.6, 11.7, 11.8], "optB88-vdW": [-0.69, 0.0, 12.3, 12.3, 12.3], "RPBE": [-0.8, 0.0, 12.4, 12.4, 12.4], "bonds_at_the_saddle": "Al–C 2.49 Å", "log10_prefactor": 12.3}, {"step": "Al(C2H5)* → Al* + C2H5*", "times": "3", "rev-vdW-DF2": [-0.3, 0.7, 5.5, 6.7, 7.6], "r²SCAN+rVV10": [-0.27, 0.79, 4.5, 6.0, 7.0], "optB88-vdW": [-0.3, 0.75, 5.0, 6.3, 7.3], "RPBE": [-0.11, 0.97, 2.7, 4.5, 5.7], "bonds_at_the_saddle": "Al–C 2.43 Å", "log10_prefactor": 12.9}, {"step": "NiCl2* → NiCl* + Cl*", "times": "2", "rev-vdW-DF2": [-0.26, 0.12, 11.2, 11.5, 11.6], "r²SCAN+rVV10": [-0.16, 0.2, 10.4, 10.8, 11.0], "optB88-vdW": [-0.26, 0.1, 11.4, 11.6, 11.7], "RPBE": [-0.29, 0.12, 11.3, 11.5, 11.6], "bonds_at_the_saddle": "Ni–Cl 2.96 Å", "log10_prefactor": 12.5}, {"step": "C2H5* → C2H4* + H*", "times": "13", "rev-vdW-DF2": [-0.2, 1.25, 0.9, 3.0, 4.5], "r²SCAN+rVV10": [-0.19, 1.35, -0.2, 2.1, 3.7], "optB88-vdW": [-0.26, 1.23, 1.1, 3.2, 4.6], "RPBE": [-0.14, 1.29, 0.4, 2.6, 4.2], "bonds_at_the_saddle": "C–H 2.02 Å", "log10_prefactor": 14.0}, {"step": "C2H4* → C2H4(g)", "times": "13", "rev-vdW-DF2": [1.66, 1.66, -0.6, 2.4, 4.4], "r²SCAN+rVV10": [1.77, 1.77, -1.8, 1.4, 3.6], "optB88-vdW": [1.71, 1.71, -1.1, 2.0, 4.1], "RPBE": [1.17, 1.17, 4.6, 6.7, 8.1], "log10_prefactor": 16.9}, {"step": "NiCl* → Ni* + Cl*", "times": "2", "rev-vdW-DF2": [0.13, 0.33, 9.1, 9.7, 10.1], "r²SCAN+rVV10": [0.29, 0.45, 7.8, 8.6, 9.2], "optB88-vdW": [0.11, 0.31, 9.3, 9.8, 10.3], "RPBE": [0.12, 0.35, 8.9, 9.5, 10.0], "bonds_at_the_saddle": "Ni–Cl 3.02 Å", "log10_prefactor": 12.6}, {"step": "Al(C2H5)2* + Cl* → Al(C2H5)2Cl*", "times": "4", "rev-vdW-DF2": [0.16, 0.41, 7.8, 8.6, 9.1], "r²SCAN+rVV10": [0.31, 0.49, 6.9, 7.8, 8.5], "optB88-vdW": [0.05, 0.38, 8.1, 8.8, 9.3], "RPBE": [0.15, 0.44, 7.4, 8.2, 8.8], "bonds_at_the_saddle": "Al–Cl 2.96 Å", "log10_prefactor": 12.1}, {"step": "Al(C2H5)2Cl* → Al(C2H5)2Cl(g)", "times": "4", "rev-vdW-DF2": [1.84, 1.84, -1.9, 1.4, 3.7], "r²SCAN+rVV10": [1.91, 1.91, -2.6, 0.8, 3.2], "optB88-vdW": [1.96, 1.96, -3.1, 0.4, 2.8], "RPBE": [0.88, 0.88, 8.3, 9.8, 10.9], "log10_prefactor": 17.6}, {"step": "2 H* → H2*", "times": "13/2", "rev-vdW-DF2": [0.8, 1.05, 2.4, 4.2, 5.6], "r²SCAN+rVV10": [0.92, 1.19, 0.9, 3.0, 4.5], "optB88-vdW": [0.87, 1.13, 1.5, 3.5, 5.0], "RPBE": [0.73, 1.05, 2.3, 4.2, 5.6], "bonds_at_the_saddle": "H–H 0.92 Å", "log10_prefactor": 13.4}, {"step": "H2* → H2(g)", "times": "13/2", "rev-vdW-DF2": [0.05, 0.05, 11.5, 11.4, 11.3], "r²SCAN+rVV10": [0.05, 0.05, 11.5, 11.4, 11.3], "optB88-vdW": [0.06, 0.06, 11.3, 11.3, 11.2], "RPBE": [-0.01, 0.0, 12.1, 11.9, 11.8], "log10_prefactor": 11.8}, {"step": "Ni* → Ni(s)", "times": "2", "reaction_energy_eV": {"rev-vdW-DF2": 0.06, "r²SCAN+rVV10": -0.2, "optB88-vdW": 0.13, "RPBE": 0.2}}, {"step": "1/3 Ni(s) + Al* → 1/3 NiAl3(s)", "times": "6", "reaction_energy_eV": {"rev-vdW-DF2": -0.47, "r²SCAN+rVV10": -0.54, "optB88-vdW": -0.41, "RPBE": -0.43}}, {"step": "2/3 NiAl3(s) → 1/3 Ni2Al3(s) + Al*", "times": "3", "reaction_energy_eV": {"rev-vdW-DF2": -0.01, "r²SCAN+rVV10": 0.03, "optB88-vdW": -0.1, "RPBE": -0.04}}]}]}, "competing_reactions": {"fastest_steps_of_each_reactant_and_ligand": {"Ni(tmeda)Cl2*": [{"step": "Ni(tmeda)Cl2* → Ni(tmeda)Cl* + Cl*", "rev-vdW-DF2": [-0.62, 0.01, 12.2, 12.2, 12.3], "r²SCAN+rVV10": [-0.63, 0.04, 11.9, 12.0, 12.1], "optB88-vdW": [-0.6, 0.01, 12.2, 12.3, 12.3], "RPBE": [-0.83, 0.0, 12.4, 12.4, 12.4], "bonds_at_the_saddle": "Ni–Cl 2.79 Å", "log10_prefactor": 12.3}, {"step": "Ni(tmeda)Cl2* → NiCl2* + tmeda*", "values": "as above"}, {"step": "Ni(tmeda)Cl2* + Al* → Ni(tmeda)Cl* + AlCl*", "rev-vdW-DF2": [-0.28, 0.53, 7.2, 8.2, 8.9], "r²SCAN+rVV10": [-0.29, 0.73, 5.0, 6.4, 7.4], "optB88-vdW": [-0.27, 0.52, 7.3, 8.3, 8.9], "RPBE": [-0.71, 0.53, 7.3, 8.2, 8.9], "bonds_at_the_saddle": "Ni–Cl 3.84 Å, Cl–Al 3.00 Å", "log10_prefactor": 12.8}, {"step": "Ni(tmeda)Cl2* → Ni(tmeda)Cl2(g)", "rev-vdW-DF2": [4.91, 4.91, -34.3, -25.3, -19.0], "r²SCAN+rVV10": [4.47, 4.47, -29.5, -21.4, -15.6], "optB88-vdW": [5.03, 5.03, -35.5, -26.3, -19.9], "RPBE": [3.09, 3.09, -14.9, -9.3, -5.4], "log10_prefactor": 17.9}], "tmeda*": [{"step": "tmeda* → CH3N(CH3)CH2CH2* + N(CH3)2*", "rev-vdW-DF2": [-1.93, 1.12, 3.8, 5.6, 6.9], "r²SCAN+rVV10": [-2.07, 1.07, 4.3, 6.0, 7.3], "optB88-vdW": [-2.02, 1.04, 4.6, 6.3, 7.5], "RPBE": [-2.12, 1.1, 4.0, 5.7, 7.0], "bonds_at_the_saddle": "C–N 2.28 Å", "log10_prefactor": 15.4}, {"step": "tmeda* → tmeda(g)", "values": "as above"}, {"step": "tmeda* → CH3N(CH2)CH2CH2N(CH3)CH3* + H*", "rev-vdW-DF2": [-0.51, 1.29, 1.3, 3.3, 4.8], "r²SCAN+rVV10": [-0.56, 1.37, 0.4, 2.6, 4.1], "optB88-vdW": [-0.59, 1.31, 0.9, 3.0, 4.5], "RPBE": [-0.44, 1.4, 0.1, 2.3, 3.9], "bonds_at_the_saddle": "C–H 1.52 Å", "log10_prefactor": 14.6}], "C2H5*": [{"step": "C2H5* → C2H4* + H*", "values": "as above"}, {"step": "C2H5* → CH3CH* + H*", "rev-vdW-DF2": [0.01, 1.47, -1.6, 0.9, 2.6], "r²SCAN+rVV10": [0.05, 1.57, -2.6, 0.0, 1.9], "optB88-vdW": [-0.04, 1.52, -2.1, 0.5, 2.3], "RPBE": [0.02, 1.52, -2.1, 0.5, 2.3], "bonds_at_the_saddle": "C–H 1.72 Å", "log10_prefactor": 13.8}, {"step": "C2H5* → CH2* + CH3*", "rev-vdW-DF2": [-0.41, 1.93, -6.6, -3.1, -0.6], "r²SCAN+rVV10": [-0.44, 2.04, -7.7, -4.0, -1.4], "optB88-vdW": [-0.47, 1.93, -6.5, -3.1, -0.6], "RPBE": [-0.45, 1.94, -6.7, -3.2, -0.7], "bonds_at_the_saddle": "C–C 2.23 Å", "log10_prefactor": 13.9}]}, "the_precursor_alone": {"about": "One dose and purge of the precursor on the clean face at 400 °C, in rev-vdW-DF2's simulation.", "gases_given_off_less_taken_up_per_nm2": {"Ni(tmeda)Cl2(g)": -15, "tmeda(g)": 15, "AlCl3(g)": 5.8, "H2(g)": 0.097, "CH3NCH2(g)": 0.094, "C2H4(g)": 0.036, "CH3N(CH3)CHCH2(g)": 0.018}, "left_on_each_nm2": {"Ni*": 12, "NiCl2*": 3.5, "AlCl3*": 1.7, "Cl*": 0.065}, "one_of_its_routes": "Ni(tmeda)Cl2(g) → NiCl2* + tmeda(g)", "steps": [{"step": "Ni(tmeda)Cl2(g) → Ni(tmeda)Cl2*", "values": "as above"}, {"step": "Ni(tmeda)Cl2* → NiCl2* + tmeda*", "values": "as above"}, {"step": "tmeda* → tmeda(g)", "values": "as above"}]}, "by_thermodynamics": {"about": "Each reactant's most favourable overall reaction by itself or with the film, whatever its rate, among the calculated solids and this network's gases, by rev-vdW-DF2's free energy at 300 °C.", "Ni(tmeda)Cl2": {"reaction": "11/3 Ni2Al3(s) + Ni(tmeda)Cl2(g) → 2/3 AlCl3(s) + 25/3 NiAl(s) + 2 AlN(s) + 2 C(s) + 4 CH4(g)", "electronic energy, and free energy at 200, 300 and 400 °C with each gas at 1 bar, in eV": {"rev-vdW-DF2": [-10.01, -12.4, -12.81, -13.21], "r²SCAN+rVV10": [-10.1, -12.49, -12.9, -13.3], "optB88-vdW": [-10.26, -12.66, -13.06, -13.47], "RPBE": [-9.16, -11.55, -11.96, -12.36]}, "agreement": "The functionals agree on the sign at 300 °C, where they differ by up to 1.10 eV, or 9% of its mean size."}, "Al(C2H5)3": {"reaction": "Al(C2H5)3(g) → 1/4 Al4C3(s) + 3/2 C(s) + 15/4 CH4(g)", "electronic energy, and free energy at 200, 300 and 400 °C with each gas at 1 bar, in eV": {"rev-vdW-DF2": [-2.5, -4.0, -4.27, -4.53], "r²SCAN+rVV10": [-2.67, -4.17, -4.44, -4.7], "optB88-vdW": [-2.47, -3.97, -4.24, -4.5], "RPBE": [-2.22, -3.72, -3.99, -4.25]}, "agreement": "The functionals agree on the sign at 300 °C, where they differ by up to 0.45 eV, or 11% of its mean size."}}, "decomposition_in_the_gas": {"method": "Single points in Gaussian bases in our DFT code, on PBE0-D3(BJ) structures, for the single steps that a search with the learned potential OrbMol-v2 found likeliest. Saddles have transition-state theory's rates, and bonds that break without one a ceiling, from rejoining at every collision. The rates are for 10 Pa of the vapour in 100 Pa of N2, and are forward ones alone, so less is lost where the products rejoin. Surfaces, chains and routes of several steps aren't counted, and can be far faster. Against 5 measured rates of silanes' and aluminium alkyls' eliminations at high pressure, the rates were off by a mean factor of 18.1 in ωB97M-V, 19.8 in PBE0-D3(BJ) and 86.0 in r²SCAN-D4. As free-energy barriers, in ωB97M-V, 8 differences between them of over 0.2 eV (0.68 on average) were 29% off, and 100% had the right sign. So ωB97M-V missed our pass mark (tenfold, with differences under 50% off and 85% right in sign). No transition metal's rate was checked, nor the slowing at low pressure. These rates aren't in the simulation.", "Ni(tmeda)Cl2": {"fastest_at_400_°C": "Ni(tmeda)Cl2 → NiCl2 + tmeda", "doubts": ["Some of these results are doubtful; see the notes after them."], "log10 of a ceiling on the calculated channels' forward rate per second at 200, 300 and 400 °C": {"ωB97M-V": [-6.5, -2.2, 0.9], "PBE0-D3(BJ)": [-5.7, -1.5, 1.4], "r²SCAN-D4": [-5.7, -1.4, 1.5], "ωB97M(2)": [-7.6, -3.0, 0.1], "CCSD(T)": [-9.4, -4.5, -1.1]}, "notes_on_the_results": {"doubts": ["ωB97M-V's energy of Ni(tmeda)Cl2 → NiCl2 + tmeda is 26 kJ/mol below CCSD(T)'s 269 (both electronic), so the main value is unsure."]}}, "Al(C2H5)3": {"fastest_at_400_°C": "Al(C2H5)3 → AlH(C2H5)2 + C2H4", "log10 of the calculated channels' forward rate per second at 200, 300 and 400 °C": {"ωB97M-V": [-1.5, 1.0, 2.8], "PBE0-D3(BJ)": [-0.8, 1.6, 3.3], "r²SCAN-D4": [0.5, 2.6, 4.2], "ωB97M(2)": [-2.0, 0.6, 2.4], "CCSD(T)": [-1.8, 0.8, 2.6]}}}}, "simulated_growth": {"about": "Simulated every 25 °C. Growth is the metal's atoms a nm² in the last cycle, and counts from 0.15. It's unlimited, as in chemical vapour deposition, if it's over 30 or if a dose of the precursor by itself still deposits over a quarter as much after 200 to 1,900 s of it, on the shared steps, which lack any traps or routes that this cycle's add. That deposit may then still be changing, by tenfold or more. What one reactant deposits otherwise is named at about that share, and etching is a net loss of the metal. Such rates assume an endless supply of gas. Self-limited growth needn't be saturated, since the cycle may clear the residues that stop a reactant by itself. A window is where growth is self-limited, the metal's share of the deposit is within 9 at.% of the film's, the precursor doesn't go on depositing with its residues, and no foreign solid is named. One is named only if it's favoured at the end of every dose (in unlimited growth, of the precursor's), among the elements and the incomplete set of compounds, nearly all binary, that were calculated. The face also has to hold over one atom a nm² of each of its foreign elements, even if only in whole ligands, so a solid may be favoured within a window too. Of several, the one that gains most for each of its atoms is named, though another may be more stable. Where the cycles swing, and no solid passes that test in all of them, one that passes it in over half of them is named. Wherever growth passed those tests as self-limited, up to five cycles were also run with the precursor's dose 100 times as long, and likewise with that of any co-reactant with Al or Zn. The precursor's part of a deposit is its metal, and that co-reactant's is all the rest. Unless that part was then under 4.5 atoms a nm², or under 7.5 times the usual growth, whole runs followed with the dose 10 and 100 times as long, and one that swings gives its mean. A rise from one length to the next is steep if each usual dose's length adds over 0.15 atoms a nm², and over a quarter of the usual growth. Growth doesn't count as self-limited where that part passes 45 atoms a nm² (80 for the precursor on a metal, with a co-reactant of Si or B, or with one of Al or Zn where the precursor alone deposits under 0.15) with or after a steep rise, even if it then levels off. Where the hundredfold dose gave under 45, but over 13.5 and over 22.5 times the usual growth, a dose 1,000 times as long was run too, which counts only if its own rise is steep. All those runs start from the clean face, which a longer dose can poison sooner, so a rise can be missed. The amounts are given up to 400 °C, and not for the further runs. All four functionals put every checked deposition from a halide, a carbonyl or RuO4 too far uphill, by about half of its enthalpy's mean size, so a lack of growth, or etching, may be false even where they agree.", "doubt": "As the precursor lands, a ligand already lets go of much of its hold on the metal, so its binding includes that, and its first barriers aren't those of the whole molecule. Whether a search finds such a form is partly chance, and can make similar precursors' binding differ by over 2 eV. The precursor's carbon has no sink in the model's main runs, so any that stays shuts the face, and limits the growth by assumption. A lack of deposition by the precursor alone, or a window's upper end, is therefore no sign that it's stable. In the other limit, if its carbon can also become graphite with no barrier, which may be too easy, the precursor alone still stops up to 650 °C in rev-vdW-DF2. Other residues, or fragments that don't reach bare C, can still shut the face, so that is no sign of stability either. Each functional takes free Ni(tmeda)Cl2 at its own lowest spin, with 0 unpaired electrons in rev-vdW-DF2, but 2 in r²SCAN+rVV10 and 2 in RPBE. On the face they all began from rev-vdW-DF2's spin, so one that favours another may bind it too weakly, by up to several tenths of an eV. Growth counts as self-limited at 225 °C in r²SCAN+rVV10, but may not be saturated, since at up to 100 K less the deposit rises steeply with a longer dose. At 200 °C in rev-vdW-DF2 the cycles don't settle, but swing, and their mean is given. Such swings need the model's uniform layer, and may not be real. In rev-vdW-DF2 at 150 to 225 °C a dose converts or removes nearly all of the main solid in the one layer within reach, so with a deeper reach it might go on. Near or below the simulated amounts of C*, DFT's layers rebuild the face or react, so their saturation is unsure, and a real face may go on reacting.", "rev-vdW-DF2": {"outcomes": {"50 °C": "no growth of Ni2Al3, with solid C favoured", "75 °C": "self-limited growth, off the film's composition, with solid C favoured", "100 °C": "no growth of Ni2Al3, with solid C favoured", "125 °C": "growth, off the film's composition, with solid C favoured; the co-reactant by itself, from the clean face, goes on depositing its own metal", "150 °C": "growth, off the film's composition, with solid C favoured; a dose converts or removes nearly all of the main solid within reach, so the amounts may depend on that assumed depth; the co-reactant by itself, from the clean face, goes on depositing its own metal", "200 °C": "self-limited growth, off the film's composition, with solid C favoured; a dose converts or removes nearly all of the main solid within reach, so the amounts may depend on that assumed depth", "225 °C": "the cycles deposit an excess of the co-reactant's metal, off the film's composition, with solid C favoured; a dose converts or removes nearly all of the main solid within reach, so the amounts may depend on that assumed depth; the co-reactant by itself, from the clean face, goes on depositing its own metal", "250 to 400 °C": "no growth of Ni2Al3, with solid C favoured; the co-reactant by itself, from the clean face, goes on depositing its own metal", "425 to 450 °C": "growth, with solid C favoured; the co-reactant by itself, from the clean face, goes on depositing its own metal", "475 °C": "growth, off the film's composition, with solid C favoured; the co-reactant by itself, from the clean face, goes on depositing its own metal", "500 to 650 °C": "unlimited growth, off the film's composition, with solid C favoured; a dose converts or removes nearly all of the main solid within reach, so the amounts may depend on that assumed depth; the co-reactant by itself, from the clean face, goes on depositing its own metal"}, "°C": [100, 150, 200, 250, 300, 350, 400], "Ni in a cycle": [0, 4.6, 17, 0, 0, 0, 0.062], "Al in a cycle": [0, 4.0, 46, 0.0067, 0, 0, 0.095], "Ni from the precursor alone, with no sink for its carbon": [0, 0, -0.012, 0, 0, 0.0052, 0], "Ni from the precursor alone, if its residues can form solids, and its carbon graphite, with no barrier": [0, 0, -0.012, 0, 0, 0.0056, 0], "atoms from Al(C2H5)3 alone, in one dose after a long exposure of the clean face": [0.1, 4.1, 3.4, 52, 41, 25, 110], "atoms a nm² in a cycle with longer doses of Al(C2H5)3": {"175 °C, where a longer dose's amounts are still changing": {"times as long": [1, 10, 100], "Ni": [8.7, 0.16, 0], "Al": [12, 0.23, 0]}}, "still_changing_in_the_last_cycle": "50 to 175, 225 to 250 and 300 °C", "earlier_cycles_that_did_grow_where_the_last_doesn't,_if_ten_or_more": {"250 °C": 78, "275 °C": 10}, "where_the_layer_swings_from_cycle_to_cycle_so_that_the_last_ones'_mean_is_given": "200 °C", "C left in broken ligands by its first dose": [0.019, 0.092, 0.018, 0.035, 0.031, 0.019, 0.02], "at_50_°C_where_the_cycles_give_no_growth": {"left_on_each_nm2": {"C2H5*": 5.8, "Ni*": 4.6, "Al(C2H5)Cl2*": 2.2, "Al(C2H5)3Cl*": 0.4}, "most_limiting_step": "The face is still slowly filling with C, of which the doses remove less than they bring."}}, "r²SCAN+rVV10": {"outcomes": {"50 to 75 °C": "no growth of Ni2Al3", "100 °C": "no growth of Ni2Al3, with solid C favoured", "125 to 150 °C": "self-limited growth, off the film's composition, with solid C favoured", "175 °C": "growth, off the film's composition, with solid C favoured; the co-reactant by itself, from the clean face, goes on depositing its own metal", "200 °C": "growth, with solid C favoured; a dose converts or removes nearly all of the main solid within reach, so the amounts may depend on that assumed depth; the deposit rises steeply with a longer dose of Al(C2H5)3, to several layers", "225 °C": "self-limited growth, with solid C favoured; a dose converts or removes nearly all of the main solid within reach, so the amounts may depend on that assumed depth", "250 °C": "the cycles deposit an excess of the co-reactant's metal, off the film's composition, with solid C favoured; a dose converts or removes nearly all of the main solid within reach, so the amounts may depend on that assumed depth", "275 to 475 °C": "no growth of Ni2Al3, with solid C favoured; the co-reactant by itself, from the clean face, goes on depositing its own metal", "500 to 550 °C": "growth, off the film's composition, with solid C favoured; the co-reactant by itself, from the clean face, goes on depositing its own metal", "575 to 650 °C": "unlimited growth, off the film's composition, with solid C favoured; a dose converts or removes nearly all of the main solid within reach, so the amounts may depend on that assumed depth; the co-reactant by itself, from the clean face, goes on depositing its own metal"}, "°C": [100, 150, 200, 250, 300, 350, 400], "Ni in a cycle": [0.019, 1.3, 4.7, 12, 0, 0.008, 0.0065], "Al in a cycle": [0, 0.46, 6.0, 56, 0, 0.008, 0.013], "Ni from the precursor alone, with no sink for its carbon": [0, 0.019, 0.018, -0.016, -0.013, 0.025, 0], "Ni from the precursor alone, if its residues can form solids, and its carbon graphite, with no barrier": [0, 0.019, 0.018, -0.016, -0.013, 0.025, 0], "atoms from Al(C2H5)3 alone, in one dose after a long exposure of the clean face": [0, 0.26, 0.098, 1.5, 1.1, 3.2, 9.6], "atoms a nm² in a cycle with longer doses of Al(C2H5)3": {"150 °C": {"times as long": [1, 10, 100], "Ni": [1.3, 3.3, 0], "Al": [0.46, 3.2, 0]}, "200 °C": {"times as long": [1, 10, 100], "Ni": [4.7, 12, 0], "Al": [6.0, 50, 0]}}, "still_changing_in_the_last_cycle": "100 and 225 to 275 °C", "earlier_cycles_that_did_grow_where_the_last_doesn't,_if_ten_or_more": {"275 °C": 47}, "C left in broken ligands by its first dose": [0, 0.0073, 0.1, 0.39, 0.5, 0.5, 0.48], "at_100_°C_where_the_cycles_give_no_growth": {"left_on_each_nm2": {"C2H5*": 5.7, "Al(C2H5)3Cl*": 1.9, "H*": 0.49, "Ni*": 0.41}, "most_limiting_step": "C2H5* → C2H4* + H*, in the dose and purge of Al(C2H5)3. Its barrier on the bare face is 1.35 eV. Made ten times faster both ways, it raises the growth a few cycles later from 0.01 to 0.038, the most of 13 tried that pile up no residue. Over the last 20 of 200 more cycles the mean growth is 0.13 with that haste, and 0.039 without."}}, "optB88-vdW": {"outcomes": {"50 to 75 °C": "no growth of Ni2Al3, with solid C favoured", "100 °C": "self-limited growth, off the film's composition, with solid C favoured", "125 °C": "growth, off the film's composition, with solid C favoured; the co-reactant by itself, from the clean face, goes on depositing its own metal", "150 °C": "growth, off the film's composition, with solid C favoured; a dose converts or removes nearly all of the main solid within reach, so the amounts may depend on that assumed depth; the co-reactant by itself, from the clean face, goes on depositing its own metal", "175 °C": "growth; a dose converts or removes nearly all of the main solid within reach, so the amounts may depend on that assumed depth; the deposit rises steeply with a longer dose of Al(C2H5)3, to several layers", "200 to 250 °C": "the cycles deposit an excess of the co-reactant's metal, off the film's composition, with solid C favoured; a dose converts or removes nearly all of the main solid within reach, so the amounts may depend on that assumed depth; the co-reactant by itself, from the clean face, goes on depositing its own metal", "275 °C": "growth, off the film's composition, with solid C favoured; the co-reactant by itself, from the clean face, goes on depositing its own metal", "300 to 450 °C": "no growth of Ni2Al3, with solid C favoured; the co-reactant by itself, from the clean face, goes on depositing its own metal", "475 to 600 °C": "unlimited growth, off the film's composition, with solid C favoured; a dose converts or removes nearly all of the main solid within reach, so the amounts may depend on that assumed depth; the co-reactant by itself, from the clean face, goes on depositing its own metal", "625 to 650 °C": "the cycles deposit an excess of the co-reactant's metal, off the film's composition, with solid C favoured; a dose converts or removes nearly all of the main solid within reach, so the amounts may depend on that assumed depth; the co-reactant by itself, from the clean face, goes on depositing its own metal"}, "°C": [100, 150, 200, 250, 300, 350, 400], "Ni in a cycle": [0.58, 4.4, 21, 29, 0, 0, 0.0093], "Al in a cycle": [0.14, 3.9, 66, 610, 0, 0, 0.014], "Ni from the precursor alone, with no sink for its carbon": [0, 0, -0.0083, 0, 0, 0.0053, 0], "Ni from the precursor alone, if its residues can form solids, and its carbon graphite, with no barrier": [0, 0, -0.0083, 0, 0, 0.0054, 0], "atoms from Al(C2H5)3 alone, in one dose after a long exposure of the clean face": [0.082, 3.7, 6.3, 89, 40, 54, 230], "atoms a nm² in a cycle with longer doses of Al(C2H5)3": {"175 °C, where a longer dose's amounts are still changing": {"times as long": [1, 10, 100], "Ni": [11, 22, 24], "Al": [16, 150, 1400]}}, "still_changing_in_the_last_cycle": "75 and 225 to 300 °C", "earlier_cycles_that_did_grow_where_the_last_doesn't,_if_ten_or_more": {"300 °C": 41, "325 °C": 19}, "C left in broken ligands by its first dose": [0, 0.082, 0.051, 0.0098, 0.0093, 0.015, 0.16], "at_75_°C_where_the_cycles_give_no_growth": {"left_on_each_nm2": {"Ni*": 12, "C2H5*": 5.7, "Al(C2H5)3Cl*": 1.4, "H*": 1.1}, "most_limiting_step": "C2H5* → C2H4* + H*, in the dose and purge of Ni(tmeda)Cl2. Its barrier on the bare face is 1.23 eV. Made ten times faster both ways, it raises the growth a few cycles later from 0.13 to 0.39, the most of 13 tried that pile up no residue. Over the last 20 of 200 more cycles the mean growth is 0.39 with that haste, and 0.13 without."}}, "RPBE": {"outcomes": {"50 to 100 °C": "no growth of Ni2Al3", "125 to 150 °C": "no growth of Ni2Al3; the co-reactant by itself, from the clean face, goes on depositing its own metal", "175 °C": "growth, off the film's composition; the deposit rises steeply with a longer dose of Al(C2H5)3, to several layers", "200 °C": "growth; a dose converts or removes nearly all of the main solid within reach, so the amounts may depend on that assumed depth; the deposit rises steeply with a longer dose of Al(C2H5)3, to several layers", "225 to 250 °C": "the cycles deposit an excess of the co-reactant's metal, off the film's composition; a dose converts or removes nearly all of the main solid within reach, so the amounts may depend on that assumed depth; the co-reactant by itself, from the clean face, goes on depositing its own metal", "275 to 425 °C": "no growth of Ni2Al3, with solid C favoured; the co-reactant by itself, from the clean face, goes on depositing its own metal", "450 °C": "growth, with solid C favoured; a dose converts or removes nearly all of the main solid within reach, so the amounts may depend on that assumed depth; the co-reactant by itself, from the clean face, goes on depositing its own metal", "475 °C": "growth, off the film's composition, with solid C favoured; a dose converts or removes nearly all of the main solid within reach, so the amounts may depend on that assumed depth; the co-reactant by itself, from the clean face, goes on depositing its own metal", "500 to 650 °C": "the cycles deposit an excess of the co-reactant's metal, off the film's composition, with solid C favoured; a dose converts or removes nearly all of the main solid within reach, so the amounts may depend on that assumed depth; the co-reactant by itself, from the clean face, goes on depositing its own metal"}, "°C": [100, 150, 200, 250, 300, 350, 400], "Ni in a cycle": [0, 0, 12, 23, 0, 0.0073, 0.023], "Al in a cycle": [0, 0, 23, 180, -0.0092, 0, 0.03], "Ni from the precursor alone, with no sink for its carbon": [0, -0.013, 0, 0.008, 0, 0, 0], "Ni from the precursor alone, if its residues can form solids, and its carbon graphite, with no barrier": [0, -0.013, 0, 0.008, 0, 0, 0], "atoms from Al(C2H5)3 alone, in one dose after a long exposure of the clean face": [0, 1.1, 2.8, 27, 1.6, 0.35, 0.98], "atoms a nm² in a cycle with longer doses of Al(C2H5)3": {"175 °C": {"times as long": [1, 10, 100], "Ni": [4.9, 12, 17], "Al": [4.9, 33, 91]}, "200 °C, where a longer dose's amounts are still changing": {"times as long": [1, 10, 100], "Ni": [12, 19, 0.31], "Al": [23, 120, 210]}}, "still_changing_in_the_last_cycle": "250 to 275 and 350 to 425 °C", "earlier_cycles_that_did_grow_where_the_last_doesn't,_if_ten_or_more": {"275 °C": 84, "300 °C": 22}, "where_the_layer_swings_from_cycle_to_cycle_so_that_the_last_ones'_mean_is_given": "450 to 525 °C", "C left in broken ligands by its first dose": [0, 0, 0, 0, 0, 0, 0], "at_150_°C_where_the_cycles_give_no_growth": {"left_on_each_nm2": {"Ni*": 12, "NiCl2*": 3.6}, "most_limiting_step": "C2H5* → C2H4* + H*, in the dose and purge of Al(C2H5)3. Its barrier on the bare face is 1.29 eV. Made ten times faster both ways, it raises the growth a few cycles later from 0.0047 to 0.021, the most of 16 tried that pile up no residue. Over the last 20 of 200 more cycles the mean growth is 0.02 with that haste, and 0.0046 without."}}, "rev-vdW-DF2, if every adsorbate crowds every other": {"50 to 175 °C": "no growth of Ni2Al3", "200 to 250 °C": "no growth of Ni2Al3; the co-reactant by itself, from the clean face, goes on depositing its own metal", "275 °C": "self-limited growth, off the film's composition; a dose converts or removes nearly all of the main solid within reach, so the amounts may depend on that assumed depth", "300 °C": "self-limited growth, off the film's composition, with solid C favoured; a dose converts or removes nearly all of the main solid within reach, so the amounts may depend on that assumed depth", "325 to 350 °C": "no growth of Ni2Al3, with solid C favoured; the co-reactant by itself, from the clean face, goes on depositing its own metal", "375 °C": "no growth of Ni2Al3; the co-reactant by itself, from the clean face, goes on depositing its own metal", "400 °C": "growth, off the film's composition, with solid C favoured; a dose converts or removes nearly all of the main solid within reach, so the amounts may depend on that assumed depth; the co-reactant by itself, from the clean face, goes on depositing its own metal", "425 to 575 °C": "no growth of Ni2Al3; the co-reactant by itself, from the clean face, goes on depositing its own metal", "600 °C": "the cycles deposit an excess of the co-reactant's metal, off the film's composition; a dose converts or removes nearly all of the main solid within reach, so the amounts may depend on that assumed depth; the co-reactant by itself, from the clean face, goes on depositing its own metal", "625 to 650 °C": "the cycles deposit an excess of the co-reactant's metal, off the film's composition, with solid C favoured; a dose converts or removes nearly all of the main solid within reach, so the amounts may depend on that assumed depth; the co-reactant by itself, from the clean face, goes on depositing its own metal"}, "rev-vdW-DF2, if a metal atom can join or leave the film with one halogen, as at a kink": {"50 °C": "no growth of Ni2Al3, with solid C favoured", "75 °C": "self-limited growth, off the film's composition, with solid C favoured", "100 °C": "no growth of Ni2Al3, with solid C favoured", "125 °C": "growth, off the film's composition, with solid C favoured; the co-reactant by itself, from the clean face, goes on depositing its own metal", "150 °C": "growth, off the film's composition, with solid C favoured; a dose converts or removes nearly all of the main solid within reach, so the amounts may depend on that assumed depth; the co-reactant by itself, from the clean face, goes on depositing its own metal", "175 °C": "self-limited growth, with solid C favoured; a dose converts or removes nearly all of the main solid within reach, so the amounts may depend on that assumed depth", "200 °C": "self-limited growth, off the film's composition, with solid C favoured; a dose converts or removes nearly all of the main solid within reach, so the amounts may depend on that assumed depth", "225 °C": "the cycles deposit an excess of the co-reactant's metal, off the film's composition, with solid C favoured; a dose converts or removes nearly all of the main solid within reach, so the amounts may depend on that assumed depth; the co-reactant by itself, from the clean face, goes on depositing its own metal", "250 to 400 °C": "no growth of Ni2Al3, with solid C favoured; the co-reactant by itself, from the clean face, goes on depositing its own metal", "425 to 450 °C": "growth, with solid C favoured; the co-reactant by itself, from the clean face, goes on depositing its own metal", "475 °C": "growth, off the film's composition, with solid C favoured; the co-reactant by itself, from the clean face, goes on depositing its own metal", "500 to 650 °C": "unlimited growth, off the film's composition, with solid C favoured; a dose converts or removes nearly all of the main solid within reach, so the amounts may depend on that assumed depth; the co-reactant by itself, from the clean face, goes on depositing its own metal"}}, "one_simulated_cycle": {"about": "Cycle 100 of rev-vdW-DF2's simulation at 175 °C, on each nm². Only the largest amounts are given.", "doses": [{"dose": "Ni(tmeda)Cl2", "gases_given_off_less_taken_up": {"Ni(tmeda)Cl2(g)": -8.7, "tmeda(g)": 8.7, "AlCl3(g)": 0.82, "C2H2(g)": 0.086, "H2(g)": 0.049, "C2H4(g)": 0.041}, "left_after_its_purge": {"Ni*": 4.4, "AlCl3*": 3.4, "NiCl2*": 2.4, "CH*": 2.2, "Cl*": 0.072}, "change_in_solids": {"Ni2Al3(s)": -2.3, "Ni5Al3(s)": 1.5, "Ni3Al4(s)": -0.39, "NiAl(s)": -0.32, "Ni3Al(s)": 0.2}}, {"dose": "Al(C2H5)3", "gases_given_off_less_taken_up": {"C2H4(g)": 52, "Al(C2H5)3(g)": -28, "H2(g)": 24, "Al(C2H5)2Cl(g)": 14, "C2H6(g)": 3.0, "Al(C2H5)Cl2(g)": 0.26, "CH3N(CH3)CH2CH2NCH2(g)": 0.015}, "left_after_its_purge": {"CH*": 2.2, "C2H2*": 0.072, "H*": 0.069}, "change_in_solids": {"Ni2Al3(s)": 5.5, "Ni5Al3(s)": -1.5, "Ni3Al4(s)": 0.97, "NiAl(s)": 0.96, "Ni3Al(s)": -0.2}}], "atoms_still_piling_up_in_each_cycle": {"C": 0.0065}}, "simulated_window_up_to_400_°C": {"rev-vdW-DF2": "none", "r²SCAN+rVV10": "none", "optB88-vdW": "none", "RPBE": "none", "agreement": "No functional has one.", "rev-vdW-DF2, if every adsorbate crowds every other": "none", "rev-vdW-DF2, if a metal atom can join or leave the film with one halogen, as at a kink": "none", "self-limited growth, without the window's other conditions": {"rev-vdW-DF2": "75 and 175 to 200 °C", "r²SCAN+rVV10": "125 to 150 and 225 °C", "optB88-vdW": "100 °C", "RPBE": "none"}}}